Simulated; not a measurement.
{"material": "amorphous C₃₈Si₂₄B₂₀N₁₈ at 3.048 g/cm³", "nominal_atomic_percent": {"B": 20.0, "C": 38.0, "N": 18.0, "Si": 24.0}, "how_its_cells_were_made": "Learned potentials (NEPs) cooled 6 melts of about 100 atoms (starting temperature 4200 to 4900 K) at 9.6 to 40 K/ps, at the stated density. Of several coolings of each, the amorphous one of lowest energy was annealed by the learned potential PET-MAD. The amorphous ones were 6 from NEP89. VASP, in r²SCAN+rVV10 without spin, then relaxed each glass's atoms at 0 K. Springs hindered gas molecules from forming while it was hot. The density is an input. So fast a quench leaves far more dangling bonds than a real film has, and the composition may really crystallise or unmix.", "cell": "Number 4 of 6. One cell's values scatter about the glass's.", "atoms_in_the_cell": {"B": 20, "C": 38, "N": 18, "Si": 24}, "structure": {"method": "A learned potential's quench, last relaxed in r²SCAN+rVV10 by our DFT code.", "cubic_cell_side_angstrom": 9.55, "positions_angstrom": {"B": [[1.78, 3.61, 5.52], [1.13, 7.02, 7.62], [8.48, 3.27, 3.42], [1.46, 4.03, 7.83], [7.82, 6.27, 0.86], [8.95, 4.05, 5.93], [6.51, 9.04, 3.56], [3.13, 5.77, 9.04], [0.41, 4.31, 3.62], [3.2, 8.51, 9.01], [7.83, 4.14, 0.94], [1.73, 0.1, 7.45], [5.83, 1.45, 3.22], [5.43, 7.44, 9.13], [5.06, 7.7, 2.78], [1.43, 9.05, 2.79], [9.4, 6.2, 0.37], [0.11, 1.53, 4.24], [5.19, 9.47, 1.21], [9.44, 6.12, 4.05]], "C": [[4.84, 8.7, 3.96], [7.75, 1.83, 5.65], [2.66, 8.82, 6.09], [0.68, 0.9, 6.79], [2.39, 5.82, 0.88], [0.93, 6.02, 6.42], [3.44, 5.91, 5.24], [3.01, 6.17, 2.07], [0.86, 4.59, 6.52], [7.22, 8.06, 1.19], [6.19, 8.5, 2.06], [2.8, 7.26, 8.12], [1.17, 3.13, 4.18], [8.27, 7.17, 3.73], [2.01, 8.07, 7.06], [7.3, 1.03, 3.18], [7.44, 8.14, 4.64], [0.33, 0.47, 5.43], [4.67, 8.79, 9.38], [6.93, 7.43, 9.5], [0.88, 5.5, 2.68], [8.07, 1.96, 4.14], [0.12, 7.24, 8.78], [4.77, 6.04, 8.91], [2.08, 0.02, 9.01], [2.3, 2.64, 1.3], [9.4, 1.99, 7.54], [8.63, 4.55, 4.41], [8.67, 2.68, 6.44], [4.81, 1.18, 1.99], [4.47, 6.31, 2.31], [2.29, 6.19, 4.56], [0.97, 6.64, 5.11], [0.86, 2.77, 8.5], [2.12, 5.98, 3.12], [7.06, 5.2, 1.73], [8.75, 3.12, 1.77], [1.0, 5.41, 1.15]], "N": [[5.21, 7.52, 6.53], [3.12, 3.2, 5.92], [6.51, 1.4, 8.83], [0.78, 8.22, 1.76], [8.92, 0.48, 0.34], [5.08, 3.66, 0.67], [2.93, 1.29, 3.94], [5.42, 2.14, 4.46], [4.01, 3.8, 3.25], [7.49, 3.96, 9.02], [2.82, 4.54, 8.19], [7.91, 9.04, 7.39], [5.7, 3.46, 7.19], [7.5, 6.2, 6.99], [3.88, 1.99, 8.45], [6.09, 5.58, 4.63], [0.52, 0.89, 2.86], [5.19, 0.62, 6.59]], "Si": [[8.11, 0.85, 8.45], [3.88, 3.4, 7.45], [0.77, 3.54, 0.77], [5.03, 0.67, 8.3], [6.06, 3.02, 8.99], [6.53, 6.89, 5.7], [4.07, 6.38, 7.12], [8.15, 9.48, 5.75], [8.6, 1.23, 1.85], [1.8, 2.04, 2.92], [3.8, 2.61, 4.47], [4.07, 2.87, 1.74], [5.39, 5.35, 0.95], [8.02, 7.47, 8.08], [7.34, 5.56, 3.49], [8.77, 7.61, 2.08], [6.01, 2.0, 6.0], [4.46, 8.85, 5.72], [3.52, 0.04, 2.95], [1.34, 8.59, 4.8], [7.37, 4.53, 7.4], [2.32, 1.77, 9.24], [0.62, 8.79, 0.16], [4.57, 5.31, 3.89]]}}, "density": {"method": "It's an input.", "g_per_cm3": 3.05}, "pressure": {"method": "The static pressure at that density, in r²SCAN+rVV10 by our DFT code.", "known_error": "It was within 1.5 GPa of VASP's in 19 films. It depends on the quench, and isn't a prediction of a deposited film's stress.", "gpa": 9.7}, "thermal_conductivity": {"method": "Calculated by the harmonic theory of Allen and Feldman, in r²SCAN+rVV10 without spin, by our plane-wave PAW DFT code. That relaxed the cell's atoms again at its volume, to 0.003 eV/Å, and found its force constants by perturbation theory, at 500 eV and the k-point (¼, ¼, ¼). They were interpolated to 4×4×4 wavevectors, with the long-ranged forces of the Born charges. A mode's diffusivity sums its couplings to the others by the heat flux, and we gave that sum's delta function a Gaussian's standard deviation of 2.2 meV, which is four spacings of the lower half of the modes. The modes have Bose–Einstein statistics, and the structure is frozen at every temperature. Anharmonicity, the long free paths of sound waves, any electrons' heat and a film's interfaces are left out.", "known_error": "It failed its check, and can read far too low. For 17 films of silicon nitride, silicon and carbon at room temperature, it gave a median 0.7 of the measured value, and 0.4 to 1.0 for eight in ten. It told them apart no better than one constant does. Hydrogenated silicon came out at a third of the measured value, and a bulk diamond-like carbon at under a tenth. Three carbon films read 0.8 to 1.5 at room temperature, and 0.4 to 0.9 at 100 K.", "cautions": ["Some of these results are doubtful; see the notes after them."], "at_300_k_w_per_m_k": 1.54, "along_x_y_and_z_at_300_k_w_per_m_k": [1.56, 1.38, 1.68], "by_temperature_w_per_m_k": {"100 K": 0.489, "150 K": 0.844, "200 K": 1.14, "250 K": 1.37, "300 K": 1.54, "400 K": 1.78, "500 K": 1.93, "600 K": 2.02}, "notes_on_the_results": {"cautions": ["In this cell, halving or doubling the Gaussian changes the value at 100 K by 24%."]}}, "dielectric_response": {"method": "Perturbation theory in r²SCAN+rVV10 by our DFT code, on a shifted 2×2×2 mesh, with the ions' part from the harmonic modes at Γ. One soft mode can dominate that part in a cell.", "known_error": "These weren't checked against measurements, and defect levels in a quenched cell's gap can inflate them. In 16 cells the electronic constant was a median 7% above that of a method in VASP, and the static one 11%.", "electronic_dielectric_constant": 8.1, "static_dielectric_constant": 13.6, "mean_born_charges_e": {"B": 1.31, "C": -1.34, "N": -2.84, "Si": 3.15}}, "run_times": ["r²SCAN+rVV10 relaxation, perturbation theory with a field and Allen–Feldman sums in our DFT code (100 atoms): 473 s on 16 vCPUs (AMD EPYC)."]}